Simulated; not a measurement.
{"formula": "MnFeS3", "space_group": "P2_1/m", "property": "relaxed structure and formation energy", "method": {"name": "r²SCAN", "program": "dft", "known_error": "On compounds other than oxides and halides in our tests, it missed measured formation enthalpies by 0.06 eV per atom and volumes by 1.6% on average. Its competing phases and elements may have used any of our builds. Put on one zero, their energies agreed within 0.13 meV per atom in nine of ten, but about one magnetic run in fifty ended in another state."}, "notes": ["A learned potential took the relaxation's first steps, and DFT finished it. No distortion of lower symmetry was looked for, except any that an order of spins or orbitals brings, so the crystal may be unstable against one.", "The hull is built from a list of measured and predicted phases of these elements, in the same method. Most of those were relaxed by a learned potential and then loosely by DFT, which in a few left the potential's cell as it was.", "In our tests the cohesive energies of 22 transition metals missed by 0.4 eV per atom on average, and a compound carries its elements' errors in proportion.", "A label such as S1 counts that element's sites, in the structure's order.", "Our list of phases has no other structure of this formula, so none was compared.", "Its gap is called direct or indirect in the zone of the magnetic cell, which is twice as large as the crystal's primitive cell and folds its bands.", "r²SCAN's large moments can open a gap in a chalcogenide or pnictide of Fe, Co or Ni that is really a metal, as FeSe is, though a real gap may also be over twice as wide.", "r²SCAN can choose the wrong magnetic order, or give one to a crystal that really has none."], "structure": {"cell": {"a": 6.081, "b": 3.4, "c": 8.438, "beta": 100.87}, "sites": [["Mn", "2e", 0.1247, 0.25, 0.1644], ["Fe", "2e", 0.3006, 0.25, 0.5203], ["S", "2e", 0.5097, 0.25, 0.318], ["S", "2e", 0.7714, 0.25, -0.0009], ["S", "2e", 0.9642, 0.25, 0.6559]], "relaxed_in": "r²SCAN", "before_relaxation": {"source": "a calculated one from the Alexandria database", "space_group": "P2_1/m", "cell": {"a": 5.824, "b": 3.301, "c": 8.131, "beta": 102.09}, "sites": [["Mn", "2e", 0.1315, 0.25, 0.1641], ["Fe", "2e", 0.3008, 0.25, 0.5174], ["S", "2e", 0.5237, 0.25, 0.3257], ["S", "2e", 0.7597, 0.25, 0.0017], ["S", "2e", 0.9631, 0.25, 0.6485]]}}, "values": {"formation_energy_eV_per_atom": -0.647, "energy_above_hull_meV_per_atom": 122, "cohesive_energy_eV_per_atom": 4.0, "band_gap_eV": 0.1, "gap_is_direct": false, "least_direct_gap_eV": 0.14, "density_g_per_cm3": 4.01, "volume_Å3_per_atom": 17.13, "magnetic_order": "antiferromagnetic", "kind_of_order_is_decided_in_this_method": true, "net_moment_μB_per_formula_unit": 0.0, "dimensions_of_bonding": 3, "is_polar": false, "nearest_neighbours_Å": {"Fe–S": 2.31, "Mn–S": 2.33}, "neighbours": {"Mn": "6 S at 2.33 to 2.45 Å and 1 Fe at 2.99 Å [MnS₆ octahedron, angles 88 to 95°]", "Fe": "6 S at 2.31 to 2.61 Å and 1 Mn at 2.99 Å [FeS₆ octahedron, uneven bonds, angles 78 to 99°]", "S1": "3 Fe (1 at 2.31 and 2 at 2.34 Å) and 1 Mn at 2.45 Å", "S2": "3 Mn (1 at 2.33 and 2 at 2.35 Å)", "S3": "2 Mn at 2.41 Å and 3 Fe (1 at 2.52 and 2 at 2.61 Å)"}, "shortest_distances_of_other_pairs_Å": {"Fe–Fe": 3.03, "Mn–Mn": 3.36}, "lowest_mixture_of_other_formulas": [{"formula": "Mn2FeS4", "space_group": "Fd-3m", "share_of_atoms": 0.7, "formation_energy_eV_per_atom": -0.877, "structure_is_by_analogy": true}, {"formula": "FeS2", "space_group": "Pnnm", "share_of_atoms": 0.3, "formation_energy_eV_per_atom": -0.518, "structure_is_from": "the Materials Project"}], "energy_above_that_mixture_meV_per_atom": 122}, "notes_on_the_results": {"notes": ["Through its 6 S, Mn shares a face with 1 Fe, edges with 4 Mn, and corners with 6 Fe. Through its 6 S, Fe shares a face with 1 Mn, edges with 6 Fe, and corners with 6 Mn.", "The formation energy is relative to antiferromagnetic δ-Mn (lower in r²SCAN than its usual form), ferromagnetic bcc Fe and orthorhombic S₈.", "The FeS₂ in the mixture lies 11 meV per atom below its usual form, which is in space group Pa-3 (COD 7700358)."]}, "run_times": {"relaxation_and_ground_state": ["The learned potential PET-OMat, first guess at the structure, which DFT may not use (10 atoms): 11 s on 4 vCPUs (AMD EPYC).", "r²SCAN single point (10 atoms, 60 k-points, spin-polarised): 26 s on 4 vCPUs (Intel Xeon).", "r²SCAN single point, 56 runs (spin-polarised): from 7 s (10 atoms, 224 k-points, light settings) to 83 s (20 atoms, 280 k-points) on 16 vCPUs (Intel Xeon), summing to 19 min.", "r²SCAN relaxation, 12 runs (spin-polarised): from 21 s (10 atoms, 216 k-points, 2 steps) to 2.1 min (20 atoms, 135 k-points, 10 steps) on 16 vCPUs (Intel Xeon), summing to 11 min.", "r²SCAN single point with band energies, 3 runs (20 atoms, 120 k-points, spin-polarised): from 40 s (bands at 30 k-points) to 55 s (bands at 137 k-points) on 16 vCPUs (Intel Xeon), summing to 2.4 min.", "Together these used 8.8 vCPU-hours."]}}